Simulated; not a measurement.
{"formula": "Ba3Lu4O9", "space_group": "R32", "property": "large polarons", "method": {"name": "r²SCAN, by Fröhlich's model and Feynman's solution of it, from the band masses, the Born charges and the vibrations at Γ", "program": "dft", "known_error": "In our tests on six simple semiconductors and halides, the electrons' coupling lay within 20% of the value that follows from measurements in five (listed by Devreese, arXiv:cond-mat/0004497) and was half of it in CuCl (whose measured phonon we took from memory), and holes, edges of d or f bands and compounds of Pb, Bi or Po weren't tested."}, "notes": ["r²SCAN puts lutetium's filled 4f level too high, which may make the holes too heavy. In our tests on 66 wide-gap oxides of Lu, their conductivity mass in r²SCAN was typically 1.5 times that on HSE06's bands, and in 20 it was over twice that.", "Masses are in electron masses, at the polar phonons' energy from each band edge, and α is the Fröhlich coupling. The model leaves out short-range forces, which can trap a carrier whatever its α.", "Here k is in the reciprocal vectors of the cell that is given.", "The remaining notes are on the crystal's structure and ground state.", "The gap in r²SCAN is typically 20 to 30% too narrow, by our tests."], "structure": {"cell": {"a": 6, "c": 24.89}, "sites": [["Ba", "3a", 0, 0, 0], ["Ba", "6c", 0, 0, 0.4183], ["Lu", "6c", 0, 0, 0.157], ["Lu", "6c", 0, 0, 0.2819], ["O", "9d", 0.5498, 0, 0], ["O", "18f", 0.0122, 0.4611, 0.4436]], "relaxed_in": "r²SCAN", "starting_structure": "a calculated one from the Open Quantum Materials Database"}, "values": {"electron_frohlich_coupling": 3.29, "electron_polaron_binding_meV": 148, "electron_polaron_mass_m_e": null, "hole_frohlich_coupling": 5.04, "hole_polaron_binding_meV": 237, "hole_polaron_mass_m_e": null, "mean_longitudinal_polar_phonon_meV": 42}, "ground_state": {"method": "r²SCAN", "program": "dft", "energy_above_hull_meV_per_atom": 8, "magnetic_order": "none"}, "notes_on_the_results": {"notes": ["ε∞ is 4.03 and ε₀ is too large to be sure of, and 1/ε∞ − 1/ε₀, as a mean over directions, is 0.216. The longitudinal polar modes that screen most lie between 11 and 76 meV. One mean stands for them only roughly.", "Electrons, at Γ: the conductivity mass is 0.65, and α uses ⟨√m⟩² = 0.63. Summed over the polar modes, α is 3.29, and with a mean phonon of 43 meV the length √(ħ/2mω) is 11.9 Å. The polaron is bound by 148 meV, and its mass is 1.4. Another valley at a point near k = (0.5, 0, 0.5), 0.07 eV further from the gap, is left out. By another interpolation of the bands, summed over the whole zone with any other valleys, the conductivity mass is about 0.83 instead, so the polaron's mass counts as no value.", "Holes, at Γ: the conductivity mass is 1.7, and α uses ⟨√m⟩² = 1.5. Summed over the polar modes, α is 5.04, and with a mean phonon of 44 meV the length √(ħ/2mω) is 7.6 Å. The polaron is bound by 237 meV, and its mass is 11. With the band's anisotropy, the coupling adds to the polaron's mass, to first order, as α = 7.09 would in a round band. By direction and band, the masses run from about 0.47 to 3.3 or more, so one mass stands for them only roughly. The polaron's mass counts as no value, since at so strong a coupling it rises steeply with any error in α, and the carrier may trap itself. Another valley at a point near k = (0, 0, 1.22), 0.07 eV further from the gap, is left out.", "Each band within 0.12 eV of an edge is calculated out to 0.4 Å⁻¹ from it, and interpolated smoothly between the calculated directions. The conductivity mass is from the carriers' mean squared speed in those bands, by Boltzmann's weights. Their kT is set to two fifths of the phonons' energy, so that a parabolic band's current would be carried at that energy.", "For the coupling and the range of masses, a band is taken as a parabola in each direction, which understates α and the polaron's mass where it flattens further out. Where it doesn't reach the phonons' energy, the parabola is fitted where it comes nearest to that, and is rough. In the coupling, a split-off band counts by its Boltzmann factor at 300 K, or is left out if it's over 0.04 eV away and flat in some direction. A polaron's mass is the conductivity mass times the factor that Feynman's whole solution gives for the ellipsoid that best fits its band.", "The remaining notes are on the crystal's structure and ground state.", "The crystal lies 8 meV per atom above another structure of this formula, one from the Materials Project in space group R3."]}, "run_times": {"this_property": ["r²SCAN DFPT Γ-point phonons, permittivity and Born charges with their ground state (16 atoms, 49 k-points, 64-point k-mesh for the field's response in a reduced basis): 14 min on 16 vCPUs (AMD EPYC).", "r²SCAN single point with band energies (16 atoms, 49 k-points, bands at 56 k-points): 14 s on 16 vCPUs (AMD EPYC).", "r²SCAN single point with band energies, 6 runs (16 atoms, 49 k-points): from 8 s (bands at 3 k-points) to 24 s (bands at 20 k-points) on 4 vCPUs (AMD EPYC), summing to 93 s.", "Together these used 3.9 vCPU-hours."]}}